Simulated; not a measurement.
{"formula": "CrBO3", "space_group": "R-3c", "property": "orbital make-up of the electronic states", "method": {"name": "r²SCAN+U (U = 1 eV on Cr), with Löwdin's projections of the states", "program": "our DFT code", "known_error": "In our tests on eleven compounds of Cr to Ni, VASP's U, which acts on other orbitals than our DFT code's, gave the d states 1 to 9 points more of the valence edge, in one made the lowest empty state another band's, and moved the d states' centre up by up to 0.4 eV and the anion's p down by up to 0.6 in the five where those were compared, while another choice of orbitals often changes a share by 10 to 60% of itself."}, "notes": ["Our DFT code projects the states on free atoms' orbitals, made orthogonal by Löwdin's method, and our own script averages over energy, so counts and shares are approximate.", "A shell's centre is the mean energy of the middle 80% of its filled states, over all its element's atoms, and its marks are the means around their 10% and 90% points. Its count includes its share of the bonds, so a formally empty shell has one too.", "What a shell has below the lowest energy that is counted, as in the 2s bands of N, O and F, is left out, so its count can be short.", "Energies are from the valence-band top, and states are counted down to −12 eV. A shell may have gaps between its marks, so its centre is a mean and needn't be a level. Weight in a distant band can pull a mark far out, and the centre too.", "The U lowers the filled states of the shell that it acts on and raises the empty ones, so these figures depend on its size.", "The shares of the highest filled and the lowest empty state are means over any states that are degenerate with them. Those within 0.3 eV can differ, since a flatter band nearby can outweigh that state.", "The rest of the states lies in shells that aren't named, such as most elements' outer s, or in no orbital, as between the atoms. Most metals' empty p shells aren't projected on, so their neighbours' counts and shares take in part of that weight.", "The remaining notes are on the crystal's structure and ground state.", "In our tests on oxides, the gap in r²SCAN with a U missed measured ones by 0.5 eV on average, and was about as often too wide as too narrow.", "r²SCAN+U can choose the wrong magnetic order, or give one to a crystal that really has none."], "caution": "The crystal's structure or ground state is in some doubt; see the notes after the results.", "structure": {"cell": {"a": 4.585, "c": 14.306}, "sites": [["Cr", "6b", 0, 0, 0], ["B", "6a", 0, 0, 0.25], ["O", "18e", 0.3, 0, 0.25]], "relaxed_in": "r²SCAN+U (U = 1 eV on Cr)", "starting_structure": "a measured one from the Crystallography Open Database"}, "values": {"filled_shells": {"Cr 3d": {"electrons_per_atom": 4.0, "centre_eV": -2.45, "lower_mark_eV": -6.1, "upper_mark_eV": -0.5}, "B 2p": {"electrons_per_atom": 1.0, "centre_eV": -5.8, "lower_mark_eV": -7.0, "upper_mark_eV": -2.6}, "O 2p": {"electrons_per_atom": 5.0, "centre_eV": -4.16, "lower_mark_eV": -7.1, "upper_mark_eV": -1.5}}, "shares_within_0.3_eV_of_the_valence_band_top_percent": {"O 2p": 48, "Cr 3d": 48, "B 2p": 1, "the rest": 3}, "shares_within_0.3_eV_of_the_conduction_band_bottom_percent": {"Cr 3d": 75, "O 2p": 11, "B 2p": 1, "the rest": 13}, "shares_of_the_highest_filled_state_percent": {"O 2p": 56, "Cr 3d": 41, "B 2p": 1, "the rest": 2}, "shares_of_the_lowest_empty_state_percent": {"Cr 3d": 79, "O 2p": 6, "the rest": 15}, "other_spins_edge_below_the_valence_band_top_eV": 1.11, "other_spins_edge_above_the_conduction_band_bottom_eV": 0.66, "top_and_bottom_have_opposite_spins": false}, "ground_state": {"method": "r²SCAN+U", "program": "our DFT code", "energy_above_hull_meV_per_atom": 0, "magnetic_order": "ferromagnetic", "kind_of_order_is_decided_in_this_method": false}, "notes_on_the_results": {"notes": ["The remaining notes are on the crystal's structure and ground state.", "The magnetic order is undecided, since the lowest states are too close to rank with confidence.", "The gap depends on the order: in r²SCAN+U and on the same k-points, another state, with opposed spins and no net moment, has a gap that is 0.26 eV wider."]}, "run_times": {"this_property": ["Our DFT code, r²SCAN+U single point with density of states (10 atoms, 7×7×7 k-mesh, 15×15×15 k-mesh for the density of states, spin-polarised): 20 s on 16 vCPUs (Intel Xeon)."]}}